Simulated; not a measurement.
{"formula": "Mn17Fe12", "space_group": "I-43m", "property": "magnetocrystalline anisotropy and orbital moments", "method": {"name": "r²SCAN with spin–orbit coupling, by second variation with a local stand-in for r²SCAN's exchange–correlation kernel in the spins' response", "program": "dft", "known_error": "We haven't tested its orbital moments against measurements."}, "notes": ["Orbital moments are means over a site's atoms, within atomic spheres, in second variation, and positive where parallel to the atom's spin.", "The finest k-mesh has 125 points, with 206 empty bands and a smearing of 0.1 eV.", "The remaining notes are on the crystal's structure and ground state.", "r²SCAN puts the magnetic metals Cr, Fe and Co too low in energy beside many of their compounds, so one that has been made can seem unstable, most of all where that element is among its competing phases.", "r²SCAN can give a metal moments that are too large, or that the real one lacks, and can choose the wrong order.", "r²SCAN's large moments on Mn made several metals' volumes over 5% too large in our tests."], "structure": {"cell": {"a": 9.133}, "sites": [["Mn", "2a", 0, 0, 0], ["Mn", "8c", 0.1786, 0.1786, 0.1786], ["Mn", "24g", 0.1416, 0.1416, 0.4571], ["Fe", "24g", 0.0914, 0.0914, 0.7238]], "relaxed_in": "r²SCAN", "starting_structure": "a calculated one from the Alexandria database"}, "values": {"anisotropy_constant_MJ_per_m3": null, "spin_magnetisation_T": 0.18, "orbital_moments_μB": {"spins along a": {"Mn2": 0.002, "Fe": 0.038}}}, "ground_state": {"method": "r²SCAN", "program": "dft", "energy_above_hull_meV_per_atom": 112, "magnetic_order": "ferrimagnetic"}, "notes_on_the_results": {"notes": ["In the calculated order, spins are parallel out to 2.39 Å, and opposed in all of the Fe–Mn3 pairs at 2.52 Å and in all of the Mn2–Mn3 pairs at 2.59 Å. An element's sites are numbered as they come in the structure. The real crystal's pattern can be another.", "Spin–orbit coupling is added to the collinear state by second variation. In r²SCAN the spin moments within atomic spheres are Mn1 3.74, Mn2 3.67, Mn3 −3.47, Fe 2.54 μB.", "The crystal and its order are cubic, so to second order in the coupling no direction is favoured. The fourth-order constant that is left isn't calculated. In a metal it is usually some hundredths of a MJ/m³, but can be much more where an atom has a large orbital moment."]}, "run_times": {"this_property": ["r²SCAN single point with force-theorem magnetic anisotropy (29 atoms, 5×5×5 k-mesh, spin-polarised): 2.2 min on 16 vCPUs (AMD EPYC)."]}}